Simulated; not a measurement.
{"formula": "VOF3", "space_group": "P2_1/c", "property": "point defect", "of": {"defect": "Cl on O's site"}, "method": {"name": "r²SCAN+rVV10 supercell at one k-point, searched from several starting structures in PBEsol, corrected for its size, and set against HSE06's band edges", "program": "VASP 6.6.1, with our DFT code for the band edges and the permittivity, and pydefect 0.10.1 for the correction", "known_error": "Twenty donors' levels were 0.15 eV from measured ones on average, but the seven deeper than 0.1 eV were 0.4 off and the worst 1.4; formation energies were 0.5 eV off for Schottky and Frenkel pairs, nearly all in halides, and a like calculation of neutral oxygen vacancies was 0.8 eV off."}, "notes": ["Charges from +1 to −1 were calculated, in a supercell of 80 atoms whose images lie 10.7 Å apart. There, at one mean-value k-point, away from Γ, VASP relaxed nine defect structures with PBEsol, and then, with r²SCAN+rVV10, the best at each charge that the defect held. A relaxation stops, often at its first step in the second functional, once it is predicted to gain under 4 meV more in the first or 8 meV in the second, and that gain is counted. One that runs out of steps may have up to 50 meV left. The size correction (after Kumagai and Oba) uses a static permittivity of 3.7 to 6.4 by axis.", "Only the nearest neighbours are listed, so longer bonds may be left out.", "The remaining notes are on the crystal's structure and ground state.", "In our tests on thirteen oxides of pentavalent V, the gap in r²SCAN was from 13% narrower than the measured one to 30% wider, and more often wider."], "caution": "Some of these results are doubtful; see the notes after them.", "values": {"stable_charges": null, "transition_levels": null, "formation_energy_with_fermi_level_at_valence_band_top_eV": null, "formation_energy_with_fermi_level_in_mid_gap_eV": null}, "structure": {"cell": {"a": 5.483, "b": 4.991, "c": 9.255, "beta": 91.19}, "sites": [["V", "4e", 0.1746, 0.0836, 0.3758], ["O", "4e", 0.3029, 0.1664, 0.9406], ["F", "4e", 0.0478, 0.2066, 0.2102], ["F", "4e", 0.1537, 0.6365, 0.0458], ["F", "4e", 0.4105, 0.6105, 0.8146]], "relaxed_in": "r²SCAN+rVV10", "starting_structure": "a measured one from the Crystallography Open Database"}, "ground_state": {"method": "r²SCAN+rVV10", "program": "our DFT code", "energy_above_hull_meV_per_atom": 0, "magnetic_order": "none"}, "notes_on_the_results": {"notes": ["The band edges are HSE06's, by our DFT code, 5.4 eV apart. Aligned by the mean electrostatic potential, HSE06's valence-band top lies 0.89 eV below r²SCAN+rVV10's, and its conduction-band bottom 0.77 eV above r²SCAN+rVV10's, whose gap is 3.74 eV with the supercell's settings. Unless it is said below, a deep level stays put while those edges move, so its depth changes by that edge's shift.", "The defect's levels aren't settled, since at a charge of −1 a run didn't finish or didn't settle.", "The study goes on without counting those runs of the defect, so none of the numbers below is settled. That leaves no calculated state at a charge of −1, though one there may be stable. It may lie far lower, so any formation energy below may be far too high, and any charge beyond those that were calculated is a guess. As the Fermi level rises through the gap, the defect's charge goes from +1 to 0. (+1/0) lies 3.14 eV above the valence-band top and 2.26 eV below the conduction-band bottom. A missing state could only deepen the donor level.", "At a charge of +1, it has 1 V at 2.04 Å, where O had 1 V at 1.55 Å. At a charge of 0, with one unpaired electron and 86% of the atoms' spin on one V, it has 1 V at 2.14 Å, where O had 1 V at 1.55 Å.", "Formation energy, not settled: 0.86 eV with the Fermi level in mid-gap (−1.84 eV at the valence-band top and 1.30 eV at the conduction-band bottom), with chemical potentials, counted from the elements at 0 K, of −1.20 eV for Cl and −1.05 eV for O, in equilibrium with Cl₂ gas at 1000 K and 1 bar, solid VF₄ and solid VOF₂ from our own calculations. By these energies the crystal can't form from F₂ and O₂ at 1000 K and 1 bar (−1.09 eV for F and −1.10 eV for O), so the growth that needs the least of those gases is taken, whether or not it is the best. Where the energy is below zero, the defect would form until it had moved the Fermi level.", "At a charge of 0 the defect can capture a hole from the valence-band top, which frees 3.14 eV. Its luminescence isn't settled, since its levels aren't, so these numbers are only for information. The atoms then move, by 1.8 amu^½ Å in mass-weighted distance, and give 0.69 eV to phonons, so the emission peaks at 2.45 eV. Of that relaxation, 0.27 eV is the correction for the cell's size, mostly for the ions' polarisation beyond it. The motion and its forces are only those within the cell. By the forces that set off that motion, the phonons' mean energy is 63 meV, and so the Huang–Rhys factor is 11. That makes the band 0.49 eV wide at half its height in the cold, and 0.53 eV at 300 K. The two states' parabolas cross 2.2 eV up, which is the classical barrier to capture without light. Any error in HSE06's gap passes into these energies.", "At a charge of −1 the extra electrons spread widely from each of the search's usual starting structures that settled in PBEsol, whose conduction band lies too low. A DX centre isn't ruled out."]}, "run_times": {"this_property": ["Our DFT code, r²SCAN single point (20 atoms, 36 k-points): 10 s on 4 vCPUs (AMD EPYC).", "Our DFT code, r²SCAN single point (20 atoms, 150 k-points): 8 s on 16 vCPUs (AMD EPYC).", "Our DFT code, r²SCAN single point with band energies, 2 runs (20 atoms, 36 k-points): 7 s (bands at 46 k-points) and 9 s (bands at 93 k-points) on 16 vCPUs (AMD EPYC).", "Our DFT code, r²SCAN single point with band energies (20 atoms, 72 k-points, bands at 4 k-points): 16 s on 4 vCPUs (AMD EPYC).", "Our DFT code, HSE06 single point with band energies (20 atoms, 24 k-points, bands at 5 k-points): 71 s on 16 vCPUs (AMD EPYC).", "Our DFT code, r²SCAN DFPT Γ-point phonons, permittivity and Born charges with their ground state (20 atoms, 36 k-points, further k-points of its own for the field's response): 46 s on 16 vCPUs (AMD EPYC).", "pydefect, finite-size charge corrections, 10 runs: 2 to 3 s each on 4 vCPUs (AMD EPYC), summing to 26 s.", "Its runs, timed or not, include those on the perfect crystal, and any on an element, but not those behind its hull of competing phases."]}}